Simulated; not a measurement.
{"material": "Al₀.₅Ga₀.₅N/AlN on Al₀.₅Ga₀.₅N(0001)", "family": "junctions of wurtzite nitrides and oxides", "design": {"substrate": "Al0.5Ga0.5N", "face": "0001", "first": "Al0.5Ga0.5N", "second": "AlN"}, "junction": "Al₀.₅Ga₀.₅N/AlN on Al₀.₅Ga₀.₅N(0001)", "substrate": "Al0.5Ga0.5N", "face": "0001", "method": "VASP. Each layer is strained to the substrate's lattice and relaxed in r²SCAN+rVV10. Its band edges are HSE06's, plus the shift that spin–orbit coupling gives the valence edge in r²SCAN. A superlattice of the two, relaxed in r²SCAN, lines them up. An alloy's conduction edge is the centre of its lowest unfolded valley.", "check_against_measurements": {"summary": "Against ten measured wurtzite junctions, all with GaN or ZnO as one side, changes in the barrier for holes were worse than predicting none. That comes from ScAlN on GaN, which missed a second-hand value (Jin et al., 2020, as quoted by Lonergan et al., 2026) by 0.79 eV. Our DFT code gives the same barrier within 0.01, and the cause is unchecked. Scandium was left out of these rules after that was seen. The other nine missed by 0.07 on average, where their measured barriers average only 0.11 and none is over 0.25, so they miss the bar too. Of four barriers for electrons, two came out at about half the measured value, and one at over twice it. Larger barriers are unchecked, and the gaps weren't scored.", "properties": {"barrier for electrons": {"bar": "missed, with only four measured junctions against the six needed, which were 0.18 eV off on barriers that average 0.33", "least_change_taken_as_resolved": "0.35 eV"}, "barrier for holes": {"bar": "missed, with an error in a change of 0.25 eV, or 0.09 without one junction with scandium, where predicting no change has 0.17 and the bar is half of that", "least_change_taken_as_resolved": "0.35 eV"}}, "failed": {"barrier for holes, counting one junction with scandium, which was then left out of the family": "an error in a change of 0.25 eV, against a bar of 0.09 and 0.17 for predicting no change"}}, "limits": "The atoms are at rest and the interfaces abrupt. Each layer is taken as coherent and uniform, whether or not it could be grown so. This method's gaps are mostly too small, by up to about 0.3 eV in cubic III–V compounds, 0.5 in cubic II–VI ones and 0.9 in ZnO, so it can close a narrow gap that is really open. On this polar face the layers' polarisation gives them fields. The barriers are the steps at the interfaces, without those. An alloy's small cell can split its top valence bands without any strain, which lifts its valence edge. The small cell also mixes the valleys, so the conduction edge can lie 0.3 eV above the cell's lowest level, and is then uncertain by about 0.1. The line-up is the mean over two cuts of the alloy's cell, of which the first is shown.", "definition": "A barrier is the step in energy that a carrier meets in passing from the first layer into the second, as the mean of the superlattice's two interfaces. For electrons it is the second layer's conduction edge less the first's, and for holes the first layer's valence edge less the second's.", "barriers_eV": {"HSE06": {"electrons": 0.797, "holes": 0.26}, "HSE06 with spin–orbit coupling": {"electrons": 0.797, "holes": 0.263}}, "alignment_as_calculated": "of type I, with both carriers in the first layer, though its smaller barrier is near enough to zero for the method's error to change the type", "fields_along_0001_in_the_superlattices_layers_MV_per_cm": [-3.4, 3.3], "first_layer": {"material": "Al0.5Ga0.5N", "cell": "one special quasirandom structure of 32 atoms", "unstrained_a_by_Vegards_law_A": 3.142, "mean_strain_in_plane_percent": 0.0, "strain_along_growth_axis_percent": 0.15, "mean_tensile_stress_in_plane_GPa": 0.3, "mean_bond_lengths_A": {"Al–N": 1.893, "Ga–N": 1.944}, "band_gap_eV": {"HSE06": 4.299, "HSE06 with spin–orbit coupling": 4.297}, "HSE06_valleys_above_conduction_edge_eV": {"Γ": [0.0], "U": [1.48, 1.49, 1.49], "K": [1.98], "M": [2.3, 2.32, 2.34]}, "r2SCAN_splitting_of_top_two_valence_bands_by_strain_and_the_cells_low_symmetry_eV": 0.024, "structure_before_relaxing": {"cell_A": [[6.284, 0.0, 0.0], [-3.142, 5.442, 0.0], [0.0, 0.0, 10.152]], "symbols": ["Al", "N", "Al", "N", "Ga", "N", "Ga", "N", "Al", "N", "Al", "N", "Ga", "N", "Ga", "N", "Al", "N", "Ga", "N", "Al", "N", "Ga", "N", "Ga", "N", "Al", "N", "Ga", "N", "Al", "N"], "positions_A": [[-0.0, 1.814, 1.269], [-0.0, 1.814, 3.172], [1.571, 0.907, 3.807], [1.571, 0.907, 0.634], [-0.0, 1.814, 6.345], [-0.0, 1.814, 8.248], [1.571, 0.907, 8.883], [1.571, 0.907, 5.71], [-1.571, 4.535, 1.269], [-1.571, 4.535, 3.172], [-0.0, 3.628, 3.807], [-0.0, 3.628, 0.634], [-1.571, 4.535, 6.345], [-1.571, 4.535, 8.248], [-0.0, 3.628, 8.883], [-0.0, 3.628, 5.71], [3.142, 1.814, 1.269], [3.142, 1.814, 3.172], [4.713, 0.907, 3.807], [4.713, 0.907, 0.634], [3.142, 1.814, 6.345], [3.142, 1.814, 8.248], [4.713, 0.907, 8.883], [4.713, 0.907, 5.71], [1.571, 4.535, 1.269], [1.571, 4.535, 3.172], [3.142, 3.628, 3.807], [3.142, 3.628, 0.634], [1.571, 4.535, 6.345], [1.571, 4.535, 8.248], [3.142, 3.628, 8.883], [3.142, 3.628, 5.71]]}, "structure_after_relaxing": {"cell_A": [[6.284, 0.0, 0.0], [-3.142, 5.442, 0.0], [0.0, 0.0, 10.167]], "symbols": ["Al", "N", "Al", "N", "Ga", "N", "Ga", "N", "Al", "N", "Al", "N", "Ga", "N", "Ga", "N", "Al", "N", "Ga", "N", "Al", "N", "Ga", "N", "Ga", "N", "Al", "N", "Ga", "N", "Al", "N"], "positions_A": [[0.003, 1.813, 1.282], [0.033, 1.831, 3.174], [1.575, 0.907, 3.775], [1.573, 0.905, 0.71], [0.009, 1.815, 6.326], [0.005, 1.814, 8.27], [1.578, 0.908, 8.913], [1.61, 0.925, 5.676], [-1.578, 4.533, 1.279], [-1.577, 4.535, 3.184], [-0.007, 3.627, 3.776], [-0.037, 3.609, 0.698], [-1.573, 4.536, 6.327], [-1.606, 4.519, 8.282], [-0.005, 3.63, 8.913], [-0.002, 3.63, 5.664], [3.139, 1.821, 1.272], [3.107, 1.838, 3.16], [4.708, 0.914, 3.797], [4.712, 0.948, 0.691], [3.134, 1.82, 6.333], [3.135, 1.855, 8.234], [4.705, 0.914, 8.898], [4.677, 0.927, 5.746], [1.58, 4.53, 1.274], [1.576, 4.497, 3.222], [3.148, 3.623, 3.791], [3.181, 3.605, 0.629], [1.575, 4.526, 6.337], [1.604, 4.513, 8.298], [3.146, 3.621, 8.898], [3.145, 3.586, 5.682]]}}, "second_layer": {"material": "AlN", "cell": "four atoms", "unstrained_a_by_Vegards_law_A": 3.102, "mean_strain_in_plane_percent": 1.29, "strain_along_growth_axis_percent": -0.75, "mean_tensile_stress_in_plane_GPa": 6.1, "mean_bond_lengths_A": {"Al–N": 1.9}, "band_gap_eV": {"HSE06": 5.356, "HSE06 with spin–orbit coupling": 5.356}, "HSE06_valleys_above_conduction_edge_eV": {"Γ": [-0.0], "U": [0.86, 0.86, 0.86], "K": [0.98], "M": [1.56, 1.56, 1.56]}, "r2SCAN_splitting_of_top_two_valence_bands_eV": 0.385, "structure_before_relaxing": {"cell_A": [[3.142, 0.0, 0.0], [-1.571, 2.721, 0.0], [0.0, 0.0, 4.932]], "symbols": ["Al", "N", "Al", "N"], "positions_A": [[-0.0, 1.814, 1.233], [-0.0, 1.814, 3.082], [1.571, 0.907, 3.699], [1.571, 0.907, 0.616]]}, "structure_after_relaxing": {"cell_A": [[3.142, 0.0, 0.0], [-1.571, 2.721, 0.0], [0.0, 0.0, 4.933]], "symbols": ["Al", "N", "Al", "N"], "positions_A": [[0.0, 1.814, 1.208], [-0.0, 1.814, 3.108], [1.571, 0.907, 3.674], [1.571, 0.907, 0.642]]}}, "superlattice_before_relaxing": {"cell_A": [[6.284, 0.0, 0.0], [-3.142, 5.442, 0.0], [0.0, 0.0, 30.049]], "symbols": ["Al", "N", "Al", "N", "Ga", "N", "Ga", "N", "Al", "N", "Al", "N", "Ga", "N", "Ga", "N", "Al", "N", "Ga", "N", "Al", "N", "Ga", "N", "Ga", "N", "Al", "N", "Ga", "N", "Al", "N", "Al", "N", "Al", "N", "Al", "N", "Al", "N", "Al", "N", "Ga", "N", "Ga", "N", "Al", "N", "Al", "N", "Al", "N", "Al", "N", "Al", "N", "Al", "N", "Al", "N", "Al", "N", "Al", "N", "Al", "N", "Al", "N", "Al", "N", "Al", "N", "Al", "N", "Al", "N", "Al", "N", "Al", "N", "Al", "N", "Al", "N", "Al", "N", "Al", "N", "Al", "N", "Al", "N", "Al", "N", "Al", "N"], "positions_A": [[0.003, 1.813, 1.282], [0.033, 1.831, 3.174], [1.575, 0.907, 3.775], [1.573, 0.905, 0.71], [0.009, 1.815, 6.326], [0.005, 1.814, 8.27], [1.578, 0.908, 8.913], [1.61, 0.925, 5.676], [-1.578, 4.533, 1.279], [-1.577, 4.535, 3.184], [-0.007, 3.627, 3.776], [-0.037, 3.609, 0.698], [-1.573, 4.536, 6.327], [-1.606, 4.519, 8.282], [-0.005, 3.63, 8.913], [-0.002, 3.63, 5.664], [3.139, 1.821, 1.272], [3.107, 1.838, 3.16], [4.708, 0.914, 3.797], [4.712, 0.948, 0.691], [3.134, 1.82, 6.333], [3.135, 1.855, 8.234], [4.705, 0.914, 8.898], [4.677, 0.927, 5.746], [1.58, 4.53, 1.274], [1.576, 4.497, 3.222], [3.148, 3.623, 3.791], [3.181, 3.605, 0.629], [1.575, 4.526, 6.337], [1.604, 4.513, 8.298], [3.146, 3.621, 8.898], [3.145, 3.586, 5.682], [0.003, 1.813, 11.449], [0.033, 1.831, 13.342], [1.575, 0.907, 13.943], [1.573, 0.905, 10.877], [-1.578, 4.533, 11.447], [-1.577, 4.535, 13.351], [-0.007, 3.627, 13.943], [-0.037, 3.609, 10.865], [3.139, 1.821, 11.439], [3.107, 1.838, 13.327], [4.708, 0.914, 13.964], [4.712, 0.948, 10.859], [1.58, 4.53, 11.441], [1.576, 4.497, 13.389], [3.148, 3.623, 13.958], [3.181, 3.605, 10.796], [-0.0, 1.814, 16.459], [-0.0, 1.814, 18.359], [1.571, 0.907, 18.925], [1.571, 0.907, 15.893], [-0.0, 1.814, 21.392], [-0.0, 1.814, 23.292], [1.571, 0.907, 23.858], [1.571, 0.907, 20.826], [-0.0, 1.814, 26.324], [-0.0, 1.814, 28.225], [1.571, 0.907, 28.791], [1.571, 0.907, 25.758], [-1.571, 4.535, 16.459], [-1.571, 4.535, 18.359], [0.0, 3.628, 18.925], [0.0, 3.628, 15.893], [-1.571, 4.535, 21.392], [-1.571, 4.535, 23.292], [0.0, 3.628, 23.858], [0.0, 3.628, 20.826], [-1.571, 4.535, 26.324], [-1.571, 4.535, 28.225], [0.0, 3.628, 28.791], [0.0, 3.628, 25.758], [3.142, 1.814, 16.459], [3.142, 1.814, 18.359], [4.713, 0.907, 18.925], [4.713, 0.907, 15.893], [3.142, 1.814, 21.392], [3.142, 1.814, 23.292], [4.713, 0.907, 23.858], [4.713, 0.907, 20.826], [3.142, 1.814, 26.324], [3.142, 1.814, 28.225], [4.713, 0.907, 28.791], [4.713, 0.907, 25.758], [1.571, 4.535, 16.459], [1.571, 4.535, 18.359], [3.142, 3.628, 18.925], [3.142, 3.628, 15.893], [1.571, 4.535, 21.392], [1.571, 4.535, 23.292], [3.142, 3.628, 23.858], [3.142, 3.628, 20.826], [1.571, 4.535, 26.324], [1.571, 4.535, 28.225], [3.142, 3.628, 28.791], [3.142, 3.628, 25.758]]}, "superlattice_after_relaxing": {"cell_A": [[6.284, 0.0, 0.0], [-3.142, 5.442, 0.0], [0.0, 0.0, 30.049]], "symbols": ["Al", "N", "Al", "N", "Ga", "N", "Ga", "N", "Al", "N", "Al", "N", "Ga", "N", "Ga", "N", "Al", "N", "Ga", "N", "Al", "N", "Ga", "N", "Ga", "N", "Al", "N", "Ga", "N", "Al", "N", "Al", "N", "Al", "N", "Al", "N", "Al", "N", "Al", "N", "Ga", "N", "Ga", "N", "Al", "N", "Al", "N", "Al", "N", "Al", "N", "Al", "N", "Al", "N", "Al", "N", "Al", "N", "Al", "N", "Al", "N", "Al", "N", "Al", "N", "Al", "N", "Al", "N", "Al", "N", "Al", "N", "Al", "N", "Al", "N", "Al", "N", "Al", "N", "Al", "N", "Al", "N", "Al", "N", "Al", "N", "Al", "N"], "positions_A": [[0.004, 1.815, 1.262], [0.035, 1.833, 3.166], [1.575, 0.908, 3.764], [1.57, 0.905, 0.679], [0.009, 1.815, 6.32], [0.004, 1.814, 8.273], [1.578, 0.908, 8.907], [1.609, 0.926, 5.674], [-1.572, 4.537, 1.269], [-1.573, 4.536, 3.181], [-0.007, 3.627, 3.769], [-0.037, 3.609, 0.664], [-1.575, 4.536, 6.318], [-1.607, 4.519, 8.284], [-0.006, 3.63, 8.906], [-0.002, 3.629, 5.665], [3.138, 1.816, 1.256], [3.107, 1.835, 3.153], [4.709, 0.916, 3.784], [4.714, 0.947, 0.668], [3.134, 1.82, 6.324], [3.135, 1.856, 8.235], [4.704, 0.914, 8.896], [4.677, 0.927, 5.745], [1.572, 4.533, 1.269], [1.573, 4.498, 3.223], [3.149, 3.622, 3.774], [3.179, 3.61, 0.659], [1.575, 4.526, 6.328], [1.605, 4.513, 8.302], [3.146, 3.62, 8.896], [3.145, 3.586, 5.676], [0.004, 1.814, 11.446], [0.035, 1.834, 13.345], [1.571, 0.906, 13.944], [1.573, 0.905, 10.883], [-1.577, 4.532, 11.446], [-1.575, 4.533, 13.36], [-0.007, 3.625, 13.953], [-0.037, 3.609, 10.868], [3.138, 1.821, 11.442], [3.106, 1.839, 13.342], [4.712, 0.914, 13.961], [4.711, 0.948, 10.868], [1.578, 4.529, 11.441], [1.574, 4.493, 13.399], [3.148, 3.625, 13.963], [3.181, 3.604, 10.804], [0.007, 1.817, 16.448], [0.004, 1.815, 18.345], [1.571, 0.906, 18.924], [1.572, 0.907, 15.851], [-0.0, 1.814, 21.395], [-0.0, 1.814, 23.293], [1.571, 0.907, 23.869], [1.571, 0.906, 20.821], [0.001, 1.814, 26.344], [0.002, 1.813, 28.242], [1.571, 0.906, 28.824], [1.571, 0.908, 25.765], [-1.57, 4.536, 16.439], [-1.571, 4.536, 18.34], [-0.0, 3.628, 18.922], [-0.003, 3.626, 15.857], [-1.571, 4.535, 21.397], [-1.571, 4.535, 23.295], [0.001, 3.628, 23.871], [-0.0, 3.628, 20.819], [-1.571, 4.537, 26.342], [-1.57, 4.538, 28.238], [-0.004, 3.627, 28.818], [0.001, 3.628, 25.769], [3.135, 1.816, 16.451], [3.138, 1.815, 18.347], [4.713, 0.906, 18.916], [4.712, 0.909, 15.916], [3.143, 1.814, 21.395], [3.143, 1.814, 23.293], [4.713, 0.907, 23.872], [4.713, 0.907, 20.816], [3.141, 1.813, 26.345], [3.14, 1.812, 28.242], [4.713, 0.911, 28.82], [4.713, 0.907, 25.77], [1.57, 4.527, 16.444], [1.571, 4.531, 18.343], [3.142, 3.628, 18.922], [3.145, 3.625, 15.862], [1.571, 4.535, 21.395], [1.571, 4.535, 23.294], [3.142, 3.628, 23.872], [3.143, 3.628, 20.819], [1.571, 4.535, 26.349], [1.571, 4.536, 28.249], [3.146, 3.628, 28.817], [3.141, 3.628, 25.77]]}, "run_times": ["r²SCAN+rVV10 relaxation of a strained layer in VASP, 2 runs (4 to 32 atoms): 96 to 1,103 s each on 16 vCPUs (AMD EPYC, Intel Xeon).", "r²SCAN and HSE06 levels of a strained layer in VASP, 2 runs (4 to 32 atoms): 126 to 1,408 s each on 16 vCPUs (AMD EPYC).", "r²SCAN levels of a strained layer, without and with spin–orbit coupling, in VASP, 2 runs (4 to 32 atoms): 39 to 774 s each on 16 vCPUs (AMD EPYC, Intel Xeon).", "r²SCAN relaxation of the superlattice in VASP, 2 runs (96 atoms): 711 to 1,291 s each on 60 vCPUs (AMD EPYC, Intel Xeon)."]}